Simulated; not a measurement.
{"formula": "U(HPO3)2", "space_group": "P-3m1", "property": "magnetic ordering temperature, exchange couplings and magnons", "method": {"name": "r²SCAN+rVV10 fit to collinear orders' energies, with a classical Monte Carlo", "program": "The DFT code and UppASD 6.0.2", "known_error": "Our tests had too few crystals with such spins to give its error."}, "notes": ["These values belong to the calculated collinear order, which may well not be the real one, and another order would have others.", "The Curie–Weiss temperature is much rougher than an ordering temperature, and can have the wrong sign where couplings compete.", "With the same couplings, quantum spins S would have mean-field and Curie–Weiss temperatures (S + 1)/S times as large as these classical ones.", "The remaining notes are on the crystal's structure and ground state.", "A partly filled 5f shell has several states in r²SCAN, and a calculation can end in one that is up to 0.1 eV per atom above the lowest, with another gap and another ranking of the magnetic orders.", "The ground state's moments on uranium are the spins alone, without the orbital moments that spin–orbit coupling brings. The real moments on uranium, and their order, may be quite different, or they may vanish.", "r²SCAN puts the filled 5f levels of uranium too high and the empty ones too low, so the real gap may be much wider than r²SCAN's, as it was by 1.5 to 2 eV in our tests of three dioxides.", "With spin–orbit coupling a gap in r²SCAN+rVV10 is usually too narrow, so it needn't be nearer the real one than the gap without.", "r²SCAN+rVV10 can choose the wrong magnetic order, or give one to a crystal that really has none."], "caution": "Some of these results are doubtful; see the notes after them.", "values": {"neel_temperature_K": null}, "structure": {"cell": {"a": 5.768, "c": 5.17}, "sites": [["U", "1a", 0, 0, 0], ["H", "2d", "1/3", "2/3", 0.4046], ["P", "2d", "1/3", "2/3", 0.675], ["O", "6i", 0.1873, 0.8127, 0.7615]], "relaxed_in": "r²SCAN+rVV10", "starting_structure": "a calculated one from the Open Quantum Materials Database"}, "ground_state": {"method": "r²SCAN+rVV10", "program": "dft", "energy_above_hull_meV_per_atom": 6, "magnetic_order": "antiferromagnetic"}, "notes_on_the_results": {"notes": ["Because of the f moments of U, none of the figures below is given as a value.", "The couplings are from the energies of collinear orders, with the relaxed crystal held. 6 runs were made, in cells of up to 22 atoms. The k-meshes have 36 points. The order's distortion, which is averaged out of the structure, is left out of these runs too. It lowers the calculated order, so the model can understate that order's stability and its ordering temperature.", "They are fitted to E = −Σ J e·e over pairs of unit vectors, so a positive J favours parallel spins. There are 3 couplings, out to 7.7 Å, which take in those of longer bonds. They have as many terms as there are energies, so nothing tests the fit. The spins are U 2.0 μB, by the orders' net moments. Spin–orbit coupling is left out, and the functional describes the f moments of U badly, so what follows may be far from the truth.", "The chief couplings in meV, each with the first atom's number of such neighbours and how their spins lie: U–U −0.01 (2 at 5.17 Å, parallel), −8.3 (6 at 5.77 Å, 67% opposed), 0.00 (12 at 7.75 Å, 67% opposed).", "All of one atom's couplings add up to: U +16.6 meV. In such a sum each counts as positive where it favours this order. In the model, parallel spins lie 33 meV per spin above this order, with the structure held.", "Cooled in UppASD, the model ends in a spiral or canted state, 4.2 meV per spin below this order. That gain is 33.5% of the cooled state's energy. In that state the U–U pairs at 5.77 Å that are parallel in this order have a mean cosine of −0.50, and the U–U pairs at 5.77 Å that are opposed in this order have a mean cosine of −0.50.", "In a classical Monte Carlo (UppASD) the cooled state orders at 30 K, against 97 K in mean field. That state isn't the collinear order that was calculated. In one direction its order has next to no stiffness, since its layers or chains are hardly coupled or since couplings cancel, and a lone layer or chain of such spins never quite orders. So the Monte Carlo's figure is only an estimate: the temperature at which the order spreads across the finite sample that was simulated, or across one of its layers. Whether and where the real crystal orders would depend on its anisotropy and on quantum fluctuations, which are left out. The Curie–Weiss temperature is −193 K.", "The remaining notes are on the crystal's structure and ground state.", "In its magnetic order, a distortion strains the crystal by up to 1.3% and shifts atoms by up to 0.04 Å, which is averaged out in the structure that is given."]}, "run_times": {"this_property": ["r²SCAN+rVV10 single point, 4 runs (22 atoms, 36 k-points, spin-polarised): 20 to 36 s each on 16 vCPUs (AMD EPYC), summing to 1.9 min.", "r²SCAN+rVV10 single point, 2 runs (22 atoms, 36 k-points, spin-polarised): 38 to 46 s each on 4 vCPUs (AMD EPYC).", "UppASD, classical Heisenberg Monte Carlo temperature scan with the model's ground state (2 spins and 20 couplings per cell, supercells of some thousands of spins): 60 s on 16 vCPUs (AMD EPYC).", "Together these used 52 vCPU-minutes."]}}